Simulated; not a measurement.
{"formula": "Na2LiPdF6", "space_group": "P2_1/c", "property": "relaxed structure and formation energy", "method": {"name": "r²SCAN", "program": "dft", "known_error": "On oxides and halides in our tests, it missed measured formation enthalpies by 0.07 eV per atom and volumes by 1% on average. Its competing phases and elements may have used any of our builds. Put on one zero, their energies agreed within 0.13 meV per atom in nine of ten, but about one magnetic run in fifty ended in another state."}, "notes": ["A learned potential took the relaxation's first steps, and DFT finished it. No distortion of lower symmetry was looked for, except any that an order of spins or orbitals brings, so the crystal may be unstable against one.", "The hull is built from a list of measured and predicted phases of these elements, in the same method. Most of those were relaxed by a learned potential and then loosely by DFT, which in a few left the potential's cell as it was.", "In our tests the cohesive energies of 22 transition metals missed by 0.4 eV per atom on average, and a compound carries its elements' errors in proportion.", "A label such as F1 counts that element's sites, in the structure's order.", "The formation energy is relative to bcc Na, bcc Li, fcc Pd (ferromagnetic in r²SCAN, unlike the real metal; the moments lower that metal by about 10 meV per Pd atom) and F₂ molecules.", "r²SCAN can choose the wrong magnetic order, or give one to a crystal that really has none."], "caution": "Some of these results are doubtful; see the notes after them.", "structure": {"cell": {"a": 5.436, "b": 5.555, "c": 9.186, "beta": 123.54}, "sites": [["Na", "4e", 0.2145, 0.0612, 0.7388], ["Li", "2a", 0, 0, 0], ["Pd", "2d", 0.5, 0, 0.5], ["F", "4e", 0.1243, 0.2159, 0.4419], ["F", "4e", 0.253, 0.7103, 0.4395], ["F", "4e", 0.3696, 0.0446, 0.2554]], "relaxed_in": "r²SCAN", "before_relaxation": {"source": "a calculated one from the Alexandria database", "space_group": "P2_1/c", "cell": {"a": 5.562, "b": 5.655, "c": 9.422, "beta": 123.71}, "sites": [["Na", "4e", 0.2166, 0.0568, 0.7385], ["Li", "2a", 0, 0, 0], ["Pd", "2d", 0.5, 0, 0.5], ["F", "4e", 0.1269, 0.2158, 0.4429], ["F", "4e", 0.252, 0.712, 0.4389], ["F", "4e", 0.3695, 0.0463, 0.2569]]}}, "values": {"formation_energy_eV_per_atom": -2.449, "energy_above_hull_meV_per_atom": 18, "cohesive_energy_eV_per_atom": 3.76, "band_gap_eV": 1.04, "gap_is_direct": true, "least_direct_gap_eV": 1.04, "density_g_per_cm3": 3.93, "volume_Å3_per_atom": 11.56, "magnetic_order": "ferromagnetic", "kind_of_order_is_decided_in_this_method": false, "net_moment_μB_per_formula_unit": 1.0, "dimensions_of_bonding": 3, "is_polar": false, "nearest_neighbours_Å": {"Li–F": 1.91, "Pd–F": 1.96, "Na–F": 2.27}, "neighbours": {"Na": "8 F at 2.27 to 2.89 Å [1 more F at 3.26 Å]", "Li": "6 F (2 at 1.91 and 4 at 2.10 Å) [LiF₆ octahedron, uneven bonds, angles 87 to 93°]", "Pd": "6 F (2 at 1.96, 2 at 1.97 and 2 at 2.17 Å) [PdF₆ octahedron, uneven bonds]", "F1": "1 Li at 1.91 Å, 1 Pd at 2.17 Å and 3 Na (1 at 2.27, 1 at 2.50 and 1 at 2.63 Å)", "F2": "1 Pd at 1.97 Å, 1 Li at 2.10 Å and 3 Na (1 at 2.30, 1 at 2.48 and 1 at 2.89 Å)", "F3": "1 Pd at 1.96 Å, 1 Li at 2.10 Å and 2 Na at 2.31 and 2.32 Å"}, "shortest_distances_of_other_pairs_Å": {"Na–Li": 3.05, "Na–Pd": 3.16, "Na–Na": 3.7, "Li–Pd": 3.83}, "lowest_mixture_of_other_formulas": [{"formula": "Na2PdF6", "space_group": "P321", "share_of_atoms": 0.45, "formation_energy_eV_per_atom": -2.256, "structure_is_from": "the Materials Project"}, {"formula": "Na2PdF4", "space_group": "P2_1/c", "share_of_atoms": 0.35, "formation_energy_eV_per_atom": -2.337, "structure_is_from": "the Materials Project"}, {"formula": "LiF", "space_group": "Fm-3m", "share_of_atoms": 0.2, "formation_energy_eV_per_atom": -3.171, "structure_is_from": "the Materials Project"}], "energy_above_that_mixture_meV_per_atom": 18}, "notes_on_the_results": {"notes": ["Another state ties with parallel spins, which are shown by convention.", "The lowest orders that were compared lie within 1 meV per magnetic atom of each other, so in this method the crystal would order only below about 10 K, if at all, unless other pairs of spins couple more strongly.", "Through its 8 F, Na shares faces with 1 Li and 1 Pd, edges with 4 Na, 2 Li and 2 Pd, and corners with 6 Na, 1 Li and 1 Pd. Through its 6 F, Li shares faces with 2 Na, edges with 4 Na, and corners with 2 Na and 6 Pd. Through its 6 F, Pd shares faces with 2 Na, edges with 4 Na, and corners with 2 Na and 6 Li.", "Another structure of this formula, one from the Materials Project in space group Fm-3m, lies 80 meV per atom above the crystal.", "The magnetic order is undecided, since the lowest states are too close to rank with confidence.", "The gap depends on the order: in r²SCAN and on the same k-points, another state, with opposed spins and no net moment, has a gap that is 0.10 eV wider.", "The band gap is direct, at Γ. Both edges of the gap belong to the majority spin.", "Without a U, the gap in r²SCAN of a compound with moments on an open d shell can be several times too narrow."]}, "run_times": {"relaxation_and_ground_state": ["The learned potential PET-MAD, first guess at the structure, which DFT may not use (20 atoms): 9 s on 4 vCPUs (AMD EPYC).", "r²SCAN single point, 5 runs (20 atoms): from 12 s (40 k-points, light settings) to 27 s (40 k-points, spin-polarised, light settings) on 4 vCPUs (Intel Xeon), summing to 1.7 min.", "r²SCAN single point, 9 runs (spin-polarised): from 10 s (20 atoms, 40 k-points, light settings) to 56 s (40 atoms, 84 k-points) on 16 vCPUs (Intel Xeon), summing to 2.8 min.", "r²SCAN relaxation (20 atoms, 40 k-points, spin-polarised, 6 steps): 12 s on 16 vCPUs (Intel Xeon).", "r²SCAN single point with band energies, 2 runs (20 atoms, 168 k-points, spin-polarised): 29 s (bands at 22 k-points) and 34 s (bands at 97 k-points) on 16 vCPUs (Intel Xeon).", "Together these used 72 vCPU-minutes."]}}